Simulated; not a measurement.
{"material": "amorphous SiO₂/largely crystalline HfO₂ with an oxide layer of 50% Mg and 50% Y", "family": "dipole layers between amorphous silica and largely crystalline hafnia", "design": {"dopant": "Mg", "codopant": "Y", "share": 50}, "added_cations_1e14_per_cm2": {"Mg": 3.63, "Y": 3.63}, "method": "Learned potentials made this structure. NEP89 quenched the two films, and PET-MAD relaxed them, and then, with every mass set to 25 u, melted the middle of the stack at 5000 K, held it at 3200 K for 4.5 ps, cooled it to 1400 K in 9 ps and then to 100 K, and relaxed it. r²SCAN at 500 eV (PAW, Γ point, dipole correction) then relaxed it for up to 12 steps, towards 0.12 eV/Å. Atoms tagged 0 stayed where the potentials put them, and those tagged 2 moved as one body. The undoped stacks' and crystalline oxides' values were calculated beforehand in the DFT code, with the same PAW files. A threshold shift is the vacuum step of a blank, which is the same stack with a layer of HfO₂, less this stack's.", "check_against_measurements": "This method missed its check: for six elements, differences between mean shifts were 0.32 V off, where 0.25 was allowed and predicting no change gives 0.44. That supports a large change's direction, and not its size. The other quantities are unchecked. Measured with Y alone, in other stacks: −0.14 V for 0.1 nm of its oxide, and −0.22 V for 0.7 nm (Zheng et al., IEEE Transactions on Electron Devices, 2022).", "limits": "There is no silicon channel, gate metal or fixed charge, and the layer was put at the interface by hand. The potentials have no explicit long-range electrostatics. PET-MAD's energies favour large dipoles more than r²SCAN's do, so it probably exaggerates differences between layers. The slab's free faces can set its gap. The melt's height is fixed by an assumed volume for each oxide, which the added thickness mostly repeats.", "note": "This is one small glass. Its step scatters from glass to glass by 0.6 to 1.2 V, depending on the layer, so only the mean of many is a prediction. A state's shares are as the DFT code divides it among the atoms, and another division would give other shares.", "zero_of_the_shifts": "The blank only adds HfO₂ to HfO₂, which should shift nothing, yet its vacuum step lies 0.26 ± 0.05 V from that of the stack with no layer, for an unknown cause. So the zero of these shifts is unsure by about that much, and those from the blank were mostly more negative than the measured ones.", "threshold_shift_of_all_cells_V": {"mean": -0.422, "standard_error": 0.072, "cells": 128, "mean_from_the_stack_with_no_layer": -0.158}, "r2SCAN": {"vacuum_step_hafnia_less_silica_eV": -2.374, "slab_gap_eV": 2.777, "highest_filled_state_shares": {"Si": 0.04, "O": 0.95, "Hf": 0.0, "Y": 0.0, "Mg": 0.02}, "lowest_empty_state_shares": {"Si": 0.0, "O": 0.43, "Hf": 0.44, "Y": 0.13, "Mg": 0.0}, "threshold_shift_V": 0.978, "largest_force_left_eV_per_angstrom": 0.61, "dopants": {"Mg": {"effective_coordination_number": 3.76, "oxygen_bond_angstrom": 1.983, "share_of_its_oxygens_on_Si": 0.77, "share_of_its_oxygens_on_Hf": 0.46}, "Y": {"effective_coordination_number": 5.5, "oxygen_bond_angstrom": 2.248, "share_of_its_oxygens_on_Si": 0.45, "share_of_its_oxygens_on_Hf": 0.65}}, "Si_O_Si_bridges": 39, "oxygens_on_one_Si": 19, "O_O_bonds": 0}, "structure_from_the_learned_potentials": {"cell_angstrom": [10.5, 10.5, 28.0], "elements": "Si O O Si O O O O O O O O O O Si O O O O Si O Si O Si O O O Si O O Si O Si Si O O O O O Si O O Si Si Si Si Si O O O O O O Si Si O O O Si Si Si Si O O O O O O Si Si O O O O Hf O O Hf Hf O O Hf O O O O O Hf Hf O O Hf Hf O O Hf O O O O O Hf O O O Hf Hf Hf O O Hf O O O Hf O O O O O O O O Hf O Hf Hf Hf Hf O O O O O O O O Hf Hf Hf Hf O O O O Y O O Mg Mg O Mg O Y Y O O O Mg O Y O", "tags": "100111110011010010000000101011011001100100010100000110010011110011111001221221222221111112221121211121212221121212221122112211212111221212221111111111111111111111", "positions_angstrom": [[5.189, 5.4, 9.642], [6.033, 1.217, 6.084], [3.886, 8.082, 8.4], [4.88, 3.49, 11.832], [1.806, 9.238, 14.596], [9.129, 7.11, 9.985], [10.426, 1.052, 9.138], [5.171, 3.871, 10.262], [4.447, 2.524, 7.811], [1.002, 2.716, 5.047], [3.647, 2.379, 12.118], [9.2, 1.83, 11.852], [8.086, 0.843, 7.77], [1.356, 7.746, 9.51], [3.244, 1.565, 8.34], [6.092, 9.52, 7.616], [10.361, 2.455, 15.186], [9.304, 9.105, 7.819], [6.905, 5.936, 5.813], [1.547, 9.244, 5.651], [5.449, 5.414, 8.063], [9.769, 4.477, 8.28], [0.288, 3.91, 7.18], [2.596, 6.413, 5.774], [6.49, 8.334, 14.584], [10.462, 9.365, 5.372], [9.003, 10.212, 10.333], [6.982, 0.121, 6.786], [4.464, 4.793, 12.77], [3.809, 6.017, 10.106], [2.14, 1.703, 5.662], [1.375, 1.415, 17.092], [7.968, 6.451, 10.915], [4.805, 9.402, 8.587], [7.857, 9.764, 5.718], [8.907, 3.514, 9.223], [0.592, 6.499, 11.685], [8.753, 5.523, 7.59], [1.642, 5.239, 5.176], [2.704, 1.301, 11.304], [5.622, 3.816, 5.912], [9.032, 7.354, 5.755], [8.516, 5.862, 6.026], [6.207, 9.911, 14.278], [4.952, 2.414, 6.26], [0.195, 9.308, 14.477], [9.152, 8.893, 6.184], [4.192, 6.049, 5.755], [2.104, 0.169, 5.11], [2.278, 7.878, 5.069], [9.487, 4.816, 5.165], [2.837, 1.889, 9.821], [10.141, 7.801, 14.808], [5.515, 5.344, 6.427], [2.284, 7.912, 8.151], [5.289, 9.451, 10.152], [2.138, 6.531, 7.329], [2.01, 1.713, 7.298], [9.191, 0.014, 8.694], [0.204, 6.672, 10.094], [1.283, 2.615, 15.95], [10.116, 0.916, 10.788], [3.814, 0.082, 8.178], [1.738, 9.137, 7.255], [0.33, 5.317, 9.254], [7.526, 0.3, 14.381], [6.497, 6.196, 10.283], [3.312, 10.321, 11.58], [4.687, 9.45, 11.667], [0.465, 4.179, 5.59], [3.65, 2.209, 5.313], [4.418, 7.965, 12.291], [7.384, 10.201, 22.886], [2.137, 3.19, 22.904], [10.379, 6.8, 16.816], [2.137, 10.194, 22.891], [4.58, 6.687, 22.953], [2.982, 7.781, 15.366], [6.009, 3.19, 21.412], [9.824, 3.194, 22.95], [7.384, 3.197, 22.88], [0.764, 10.195, 21.42], [9.826, 6.697, 22.943], [8.045, 2.951, 14.567], [9.703, 5.29, 15.579], [10.13, 10.073, 13.174], [4.668, 6.543, 15.636], [9.141, 1.23, 13.885], [6.617, 6.803, 16.02], [2.136, 6.697, 22.902], [4.58, 3.185, 22.947], [0.766, 3.196, 21.429], [2.139, 5.076, 18.565], [7.119, 5.81, 14.302], [10.149, 4.945, 21.134], [5.045, 10.194, 17.563], [2.173, 8.442, 20.94], [1.091, 10.429, 19.222], [2.48, 6.331, 14.048], [6.451, 1.344, 17.193], [7.421, 8.444, 20.935], [2.365, 8.562, 18.676], [10.147, 8.446, 21.128], [3.038, 6.793, 19.123], [2.176, 4.947, 20.947], [8.679, 8.445, 22.517], [3.428, 1.437, 22.525], [7.553, 1.454, 18.829], [3.637, 10.156, 19.119], [7.422, 4.952, 20.931], [2.506, 1.432, 18.871], [4.58, 10.187, 22.95], [7.03, 4.571, 16.825], [9.826, 10.195, 22.943], [8.676, 1.445, 22.514], [7.42, 1.446, 20.928], [9.107, 2.181, 17.671], [6.1, 8.416, 17.35], [10.148, 1.448, 21.13], [4.893, 1.438, 21.128], [1.982, 6.633, 16.613], [6.239, 3.014, 19.253], [4.898, 4.941, 21.137], [3.428, 8.437, 22.526], [3.889, 4.47, 17.613], [5.455, 3.295, 17.375], [8.676, 4.945, 22.517], [10.334, 0.132, 17.532], [6.01, 10.191, 21.418], [1.578, 3.197, 19.292], [9.985, 10.348, 15.584], [0.364, 6.1, 18.653], [2.172, 1.45, 20.94], [4.896, 8.439, 21.134], [8.506, 5.078, 11.652], [7.386, 6.696, 22.896], [8.818, 10.283, 18.721], [0.767, 6.696, 21.425], [6.015, 6.691, 21.422], [3.432, 4.938, 22.53], [8.776, 3.645, 16.209], [8.391, 7.143, 17.176], [6.294, 10.259, 19.265], [5.071, 3.283, 15.325], [1.099, 1.132, 11.511], [3.291, 4.701, 15.278], [0.504, 8.686, 17.538], [3.417, 8.97, 16.993], [8.048, 3.3, 10.955], [6.088, 7.065, 13.048], [1.423, 4.051, 16.677], [6.44, 3.924, 14.032], [5.024, 10.388, 15.314], [2.844, 6.414, 11.907], [7.725, 8.491, 18.749], [6.345, 2.993, 12.303], [5.693, 10.126, 12.739], [7.811, 7.418, 12.211], [4.093, 1.579, 15.229], [2.477, 2.532, 14.89], [9.301, 6.219, 13.431], [3.982, 1.641, 17.439]]}, "structure_after_r2SCAN": {"cell_angstrom": [10.5, 10.5, 28.0], "elements": "Si O O Si O O O O O O O O O O Si O O O O Si O Si O Si O O O Si O O Si O Si Si O O O O O Si O O Si Si Si Si Si O O O O O O Si Si O O O Si Si Si Si O O O O O O Si Si O O O O Hf O O Hf Hf O O Hf O O O O O Hf Hf O O Hf Hf O O Hf O O O O O Hf O O O Hf Hf Hf O O Hf O O O Hf O O O O O O O O Hf O Hf Hf Hf Hf O O O O O O O O Hf Hf Hf Hf O O O O Y O O Mg Mg O Mg O Y Y O O O Mg O Y O", "tags": "100111110011010010000000101011011001100100010100000110010011110011111001221221222221111112221121211121212221121212221122112211212111221212221111111111111111111111", "positions_angstrom": [[5.071, 5.49, 9.597], [6.033, 1.217, 6.084], [3.886, 8.082, 8.4], [4.746, 3.634, 11.754], [1.821, 9.532, 14.005], [9.037, 7.159, 9.803], [10.485, 0.786, 9.318], [4.953, 3.964, 10.185], [4.447, 2.524, 7.811], [1.002, 2.716, 5.047], [3.659, 2.386, 12.153], [9.101, 1.964, 11.746], [8.086, 0.843, 7.77], [1.337, 7.771, 9.506], [3.244, 1.565, 8.34], [6.092, 9.52, 7.616], [10.351, 2.924, 14.952], [9.304, 9.105, 7.819], [6.905, 5.936, 5.813], [1.547, 9.244, 5.651], [5.449, 5.414, 8.063], [9.769, 4.477, 8.28], [0.288, 3.91, 7.18], [2.596, 6.413, 5.774], [6.565, 8.7, 14.401], [10.462, 9.365, 5.372], [8.686, 10.275, 10.33], [6.982, 0.121, 6.786], [4.189, 4.922, 12.624], [3.708, 6.163, 10.012], [2.14, 1.703, 5.662], [1.369, 1.854, 16.775], [7.86, 6.583, 10.776], [4.805, 9.402, 8.587], [7.857, 9.764, 5.718], [8.913, 3.482, 9.171], [0.444, 6.655, 11.593], [8.753, 5.523, 7.59], [1.642, 5.239, 5.176], [2.594, 1.411, 11.273], [5.622, 3.816, 5.912], [9.032, 7.354, 5.755], [8.516, 5.862, 6.026], [6.234, 10.252, 14.072], [4.952, 2.414, 6.26], [0.215, 9.63, 13.994], [9.152, 8.893, 6.184], [4.192, 6.049, 5.755], [2.104, 0.169, 5.11], [2.278, 7.878, 5.069], [9.487, 4.816, 5.165], [2.824, 1.982, 9.805], [10.113, 8.194, 14.509], [5.515, 5.344, 6.427], [2.284, 7.912, 8.151], [5.259, 9.435, 10.146], [2.138, 6.531, 7.329], [2.01, 1.713, 7.298], [9.129, -0.017, 8.752], [0.102, 6.743, 9.988], [1.285, 3.083, 15.683], [9.993, 0.752, 10.968], [3.814, 0.082, 8.178], [1.738, 9.137, 7.255], [0.302, 5.347, 9.255], [7.546, 0.645, 14.242], [6.344, 6.302, 10.274], [3.222, 10.424, 11.471], [4.622, 9.632, 11.612], [0.465, 4.179, 5.59], [3.65, 2.209, 5.313], [4.31, 8.215, 12.396], [7.392, 10.583, 22.491], [2.144, 3.572, 22.508], [10.432, 7.236, 16.471], [2.144, 10.576, 22.496], [4.588, 7.069, 22.557], [3.044, 8.177, 14.914], [6.016, 3.572, 21.017], [9.832, 3.576, 22.554], [7.392, 3.579, 22.484], [0.771, 10.577, 21.025], [9.833, 7.079, 22.548], [8.067, 3.333, 14.314], [9.724, 5.691, 15.319], [9.993, 10.246, 12.649], [4.677, 6.922, 15.157], [9.113, 1.643, 13.73], [6.603, 7.108, 15.809], [2.144, 7.079, 22.507], [4.588, 3.567, 22.552], [0.774, 3.578, 21.034], [2.256, 5.476, 18.262], [7.11, 6.139, 14.092], [10.157, 5.327, 20.739], [4.969, 10.576, 17.214], [2.18, 8.824, 20.545], [1.008, 10.799, 18.836], [2.282, 6.633, 13.848], [6.458, 1.714, 16.821], [7.428, 8.826, 20.54], [2.355, 8.729, 18.23], [10.155, 8.828, 20.733], [3.341, 7.148, 18.751], [2.183, 5.329, 20.552], [8.686, 8.827, 22.122], [3.436, 1.819, 22.13], [7.542, 1.847, 18.449], [3.559, 10.436, 18.728], [7.43, 5.334, 20.536], [2.484, 1.75, 18.534], [4.587, 10.569, 22.555], [6.985, 4.986, 16.531], [9.833, 10.577, 22.548], [8.683, 1.827, 22.119], [7.427, 1.828, 20.533], [9.091, 2.693, 17.406], [6.037, 8.72, 17.069], [10.156, 1.83, 20.735], [4.9, 1.82, 20.733], [2.03, 7.169, 16.366], [6.246, 3.408, 18.883], [4.906, 5.323, 20.742], [3.436, 8.819, 22.13], [3.916, 4.863, 17.237], [5.419, 3.597, 17.008], [8.684, 5.327, 22.122], [10.372, 0.51, 17.11], [6.018, 10.573, 21.022], [1.608, 3.591, 18.932], [10.163, 10.798, 15.056], [0.658, 6.829, 18.503], [2.18, 1.832, 20.545], [4.904, 8.821, 20.739], [8.382, 5.227, 11.551], [7.393, 7.078, 22.501], [8.776, 10.693, 18.179], [0.774, 7.078, 21.03], [6.022, 7.073, 21.027], [3.439, 5.32, 22.135], [8.754, 4.084, 15.963], [8.43, 7.485, 16.901], [6.271, 10.652, 18.893], [5.094, 3.591, 14.984], [1.036, 1.366, 11.598], [3.343, 5.069, 14.94], [0.452, 9.132, 17.045], [3.369, 9.352, 16.56], [8.002, 3.406, 10.839], [6.099, 7.413, 12.916], [1.428, 4.534, 16.399], [6.48, 4.292, 13.772], [4.984, 10.791, 14.994], [2.704, 6.662, 11.727], [7.726, 8.901, 18.375], [6.241, 3.219, 12.189], [5.687, 10.41, 12.542], [7.782, 7.651, 11.99], [4.112, 1.98, 14.357], [2.473, 2.946, 14.63], [9.296, 6.497, 13.214], [4.007, 2.029, 17.262]]}, "run_times": ["melt and quench of 2 cells with the learned potential PET-MAD, 64 runs (162 atoms): 3,751 to 5,517 s each on 4 vCPUs (AMD EPYC).", "r²SCAN relaxation, 128 runs (162 atoms): 134 to 1,151 s each on 16 vCPUs (AMD EPYC, Intel Xeon).", "HSE06 single point, 4 runs (162 atoms): 426 to 586 s each on 16 vCPUs (AMD EPYC)."]}